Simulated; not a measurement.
{"property": "hyperfine couplings of a paramagnetic defect, as ESR and ENDOR would see them", "host": "polar orthorhombic HfO₂", "formula": "HfO2", "defect": "a vacancy of Hf next to a vacancy of O", "symbol": "v_Hf–v_O", "charge": -3, "spin_S": "1/2", "lies_on": "site 1 of O's 2 kinds (3 Hf at a mean 2.10 Å in the crystal)", "method": "Every coupling is calculated by DFT, and not measured, in the plane-wave PAW program VASP 6.6.1 (a patched build), with the tensors as in Szász, Hornos, Marsman and Gali (Phys. Rev. B 88, 075202). Each is under its method's name: the screened hybrid HSE06; DD-PBE0, an unscreened hybrid with a share of 1/ε∞ = 0.212 of exact exchange (with ε∞ from r²SCAN in our DFT code); the meta-GGA r²SCAN; or the GGA PBEsol. With less exact exchange a trapped carrier tends to spread further. The cell has 144 sites, on r²SCAN's lattice from our DFT code, with the Γ point alone, a cutoff of 400 eV and the PAW files Hf_sv and O. The starting structure and the spin came from an earlier search over sites, shapes and spins, in r²SCAN and HSE06 in our DFT code. HSE06 relaxed it at that spin, aiming at forces under 0.05 eV/Å. Each method was then made self-consistent at that one structure and spin, from HSE06's orbitals. The contact term includes VASP's perturbative term for the core's polarisation at O, which VASP finds with a GGA's potential in every method. It leaves out the frozen core's polarisation at Hf. No quadrupole coupling is given for Hf, as the field gradient there depends too much on the PAW file or on spin–orbit coupling. The calculation is scalar-relativistic, with no spin–orbit coupling, and so has no g shift and no orbital term. It has no vibrations either. Nuclear spins, moments and abundances are from EasySpin's table, after Stone (IAEA INDC(NDS)-0658 and 0650).", "lab_check": "Couplings of a host's own d metal, or of a guest like it, with spin in its d shell are hardly checked, and may be as poor as those of other transition metals. For transition-metal guests' own nuclei, the method missed its check against 28 measured couplings: HSE06's median error in a coupling's size was 39%, with 8 within 30%. DD-PBE0's was 39%, r²SCAN's 51% and PBEsol's 48%. Even the 16 d³ and d⁵ ions of V to Fe, which have little orbital moment, were all too small in size in HSE06, by 30 to 57%. The 5 d⁷ and d⁸ ions of Co, Ni and Cu, whose orbital term is left out, were all too large, by 15 to 216%. For nuclei other than transition-metal guests' own, the method passed its check against 73 measured couplings of 45 centres: HSE06's median error in a coupling's size was 7%, with 65 within 30%. DD-PBE0's was 7%, r²SCAN's 10% and PBEsol's 19%. HSE06's median error in 16 measured quadrupole couplings' sizes was 8%, and 58 of 71 centres had the point group of their source's model. Signs weren't checked, and many of the measured values were read from abstracts or from others' tables. Another 8 measured centres have no finished calculation.", "known_error": "In tests in HSE06 on a few centres, the largest coupling of the atom with the most spin changed by up to 7% in a cell twice as large (5 centres, in SiC, AlN, Si₃N₄ and HfO₂), by up to 3% with a higher cutoff and finer grids (9 centres), and by under 1% when relaxed further (10). In the first two of those tests, weaker couplings changed by up to 11% and 6%. All of those were at the Γ point. For five more centres in smaller cells of InGaZnO₄, In₂O₃ and ZnO, three of them at a mean-value point, the higher cutoff and finer grids changed none by over 4%. In narrower gaps the spin reaches further, and the errors are larger: for Se⁺ in Si, in PBEsol, 512 sites on a mesh changed the nearest Si's coupling by about 20%, and a weaker one by over a factor of two. Each PAW file was tested on a few small radicals or free ions, against all-electron X2C in PySCF in the same functional, with the coupling's operator by our own code. Each isotope below has VASP's error in a for the worst test with s-like spin, and for the worst with pure p or d spin, whose a comes from polarisation alone, where there was such a test. Those errors are percentages of the all-electron HSE06 value, and a positive one lies on the side away from zero. With p or d spin, much of r²SCAN's and PBEsol's difference from HSE06 in a is this error in the core's treatment, so b and the atoms' spins compare the functionals more fairly. The field gradients weren't tested in that way. Quadrupole couplings of B, Zn, Ga, Ge and In may be somewhat off. Searching 61 defects again, with three times the random moves, found a lower state at 7 of their 183 stable charges (4%).", "definitions": "Couplings are for H = S·A·I, with the state's whole spin S, and include the sign of the isotope's magnetic moment. The isotropic part a is the contact term. The axial part b is half of the dipolar principal value of largest size, so an axial tensor has a + 2b along its axis and a − b across it. At g = 2, 28.0 MHz splits a line by 1 mT. Vzz is the electric field gradient's principal value of largest size, and η is |Vxx − Vyy|/|Vzz|. In the methods other than HSE06, b and Vzz are from the principal values whose axes lie nearest to HSE06's. An atom's spin is the net spin, in electrons, of all the space that is nearer to it than to any other atom, so a vacancy's is shared among its neighbours. The parts by angular momentum are those within its PAW sphere, which misses much of a diffuse orbital and can take in some of a neighbour's. Places are in Å from the defect's middle. They and the axes are in the Cartesian frame of the primitive cell below. A small v is a vacancy.", "notes": ["Spin lies in the d shell of Hf. Except in high-spin d⁵ and octahedral d³, the missing orbital term can change its couplings by up to a factor of three, or even their sign.", "In the search for starts this host's cell held electrons even around isovalent Zr, so a weakly held electron may be partly the host's own."], "structure_in_HSE06": {"in_words": "A 3-fold site of O is empty. A 7-fold site of Hf is empty. The two empty sites are 2.03 Å apart.", "atoms_as_element_x_y_z_spin": ["Hf 0.10 1.86 -2.22 0.33", "Hf -2.24 1.86 0.39 0.25", "O 2.20 0.26 -0.49 0.04", "O -1.10 -1.89 1.67 0.00", "O 1.73 -2.33 1.72 0.00", "O 1.67 -2.41 -1.03 0.00", "O -1.17 3.13 -0.92 0.09", "O -1.28 -1.99 -1.04 0.02", "O 0.97 0.12 2.61 0.01", "O -3.00 0.15 -0.36 0.03", "O -1.65 0.86 -2.86 0.04", "O 1.43 2.85 -0.92 0.03", "O -1.67 0.87 2.16 0.03"]}, "spin_on_all_atoms_by_element": {"HSE06": {"Hf": 0.63, "O": 0.37}, "DD-PBE0": {"Hf": 0.63, "O": 0.37}, "r²SCAN": {"Hf": 0.64, "O": 0.37}, "PBEsol": {"Hf": 0.62, "O": 0.38}}, "isotopes": {"¹⁷⁷Hf": {"I": "7/2", "γ/2π_MHz/T": 1.728, "Q_barn": 3.37, "natural_abundance_percent": 18.6, "tests_on_radicals": {"with pure d spin": "none", "with s-like spin": {"all_electron_a_in_HSE06_MHz": 511, "VASP's_error_percent": {"HSE06": 10, "r²SCAN": 10, "PBEsol": 12}}, "VASP's_error_in_b_in_HSE06_percent": -7}}, "¹⁷O": {"I": "5/2", "γ/2π_MHz/T": -5.774, "Q_barn": -0.0256, "natural_abundance_percent": 0.038, "tests_on_radicals": {"with s-like spin": {"all_electron_a_in_HSE06_MHz": -275, "VASP's_error_percent": {"HSE06": 3, "r²SCAN": 15, "PBEsol": 6}}, "with pure p spin": {"all_electron_a_in_HSE06_MHz": -58.8, "VASP's_error_percent": {"HSE06": 5, "r²SCAN": 69, "PBEsol": 19}}, "VASP's_error_in_b_in_HSE06_percent": 2}}}, "about_the_shells": "No symmetry was imposed on the runs. The approximate point group has those of the crystal's operations that keep the nearby atoms within 0.07 Å (0.2 Å in a flexible network, if its bonds match), and the main spins and their couplings within 15%, in HSE06 or on a mesh if one was run. Spins and tensors are averaged over it, since the supercell and its k-point often have less symmetry than the defect. Where they split like nuclei by more than that, the group found is too low. A shell is the nuclei of one element that lie about as far from the defect's middle and whose principal values match within about 5% of the largest, by symmetry or by chance. Its values are their mean, and its place, neighbours and axis are those of one of them. Only the defect's own atoms, those with the most spin and the most strongly coupled are given, and none that lies nearly as close to the defect's image in the next cell. The values are for one frozen structure, whose spin can be gathered on fewer atoms than ESR finds. A real centre that hops or tunnels between like distortions shows their average, and one on another of the host's sites may differ.", "approximate_point_group": "C1", "shells": [{"nucleus": "¹⁷⁷Hf", "count": 1, "role": "the one with the most spin in HSE06", "place_Å": "0.10 1.86 -2.22", "neighbours": "6 O at 2.02 to 2.24 Å", "spin_on_each_atom": {"HSE06": 0.328, "DD-PBE0": 0.325, "r²SCAN": 0.327, "PBEsol": 0.304}, "spin_in_its_sphere_in_HSE06": {"s": 0.007, "p": 0.007, "d": 0.161}, "isotropic_a_MHz": {"HSE06": 234, "DD-PBE0": 235, "r²SCAN": 238, "PBEsol": 235}, "axial_b_MHz": {"HSE06": 10.8, "DD-PBE0": 10.9, "r²SCAN": 9.69, "PBEsol": 10.7}, "principal_values_in_HSE06_MHz": [256, 225, 221], "axis_of_b_in_HSE06": "-0.18 -0.67 0.72"}, {"nucleus": "¹⁷⁷Hf", "count": 1, "place_Å": "-2.24 1.86 0.39", "from_the_nearest_atom_with_the_most_spin_Å": 3.5, "neighbours": "6 O at 2.01 to 2.24 Å", "spin_on_each_atom": {"HSE06": 0.253, "DD-PBE0": 0.252, "r²SCAN": 0.251, "PBEsol": 0.24}, "spin_in_its_sphere_in_HSE06": {"s": 0.005, "p": 0.008, "d": 0.101}, "isotropic_a_MHz": {"HSE06": 151, "DD-PBE0": 151, "r²SCAN": 151, "PBEsol": 152}, "axial_b_MHz": {"HSE06": 12.6, "DD-PBE0": 12.7, "r²SCAN": 12.0, "PBEsol": 12.4}, "principal_values_in_HSE06_MHz": [176, 141, 135], "axis_of_b_in_HSE06": "0.77 -0.53 -0.36"}, {"nucleus": "¹⁷O", "count": 1, "place_Å": "-1.17 3.13 -0.92", "from_the_nearest_atom_with_the_most_spin_Å": 2.22, "neighbours": "4 Hf at 2.11 to 2.30 Å", "spin_on_each_atom": {"HSE06": 0.086, "DD-PBE0": 0.085, "r²SCAN": 0.083, "PBEsol": 0.08}, "spin_in_its_sphere_in_HSE06": {"s": 0.002, "p": 0.02}, "isotropic_a_MHz": {"HSE06": -22.1, "DD-PBE0": -21.8, "r²SCAN": -25.3, "PBEsol": -18.4}, "core's_part_of_a_in_HSE06_MHz": 3.39, "axial_b_MHz": {"HSE06": -5.46, "DD-PBE0": -5.46, "r²SCAN": -5.7, "PBEsol": -4.98}, "principal_values_in_HSE06_MHz": [-33.0, -16.8, -16.5], "axis_of_b_in_HSE06": "-0.52 0.81 -0.29", "quadrupole_coupling_eQVzz/h_MHz": {"HSE06": -1.18, "DD-PBE0": -1.19, "r²SCAN": -1.26, "PBEsol": -1.18}, "η_in_HSE06": 0.84}, {"nucleus": "¹⁷⁷Hf", "count": 1, "place_Å": "-2.55 4.19 -2.17", "from_the_nearest_atom_with_the_most_spin_Å": 3.52, "neighbours": "7 O at 2.04 to 2.27 Å", "spin_on_each_atom": {"HSE06": 0.01, "DD-PBE0": 0.01, "r²SCAN": 0.011, "PBEsol": 0.014}, "spin_in_its_sphere_in_HSE06": {"s": 0.001, "d": 0.008}, "isotropic_a_MHz": {"HSE06": 28.2, "DD-PBE0": 28.7, "r²SCAN": 27.2, "PBEsol": 31.5}, "axial_b_MHz": {"HSE06": 0.69, "DD-PBE0": 0.7, "r²SCAN": 0.67, "PBEsol": 0.69}, "principal_values_in_HSE06_MHz": [29.6, 28.1, 26.9]}, {"nucleus": "¹⁷O", "count": 1, "place_Å": "-3.60 2.84 1.61", "from_the_nearest_atom_with_the_most_spin_Å": 5.41, "neighbours": "4 Hf at 2.07 to 2.25 Å", "spin_on_each_atom": {"HSE06": 0.014, "DD-PBE0": 0.014, "r²SCAN": 0.015, "PBEsol": 0.015}, "spin_in_its_sphere_in_HSE06": {"s": 0.002, "p": 0.008}, "isotropic_a_MHz": {"HSE06": -15.9, "DD-PBE0": -15.8, "r²SCAN": -16.6, "PBEsol": -15.4}, "core's_part_of_a_in_HSE06_MHz": 1.24, "axial_b_MHz": {"HSE06": -1.95, "DD-PBE0": -1.98, "r²SCAN": -2.07, "PBEsol": -1.9}, "principal_values_in_HSE06_MHz": [-19.8, -14.0, -13.9], "axis_of_b_in_HSE06": "-0.44 0.61 0.66", "quadrupole_coupling_eQVzz/h_MHz": {"HSE06": -1.27, "DD-PBE0": -1.27, "r²SCAN": -1.27, "PBEsol": -1.2}, "η_in_HSE06": 0.56}, {"nucleus": "¹⁷O", "count": 1, "place_Å": "1.69 2.84 -3.45", "from_the_nearest_atom_with_the_most_spin_Å": 2.24, "neighbours": "4 Hf at 2.12 to 2.24 Å", "spin_on_each_atom": {"HSE06": 0.013, "DD-PBE0": 0.013, "r²SCAN": 0.013, "PBEsol": 0.013}, "spin_in_its_sphere_in_HSE06": {"s": 0.002, "p": 0.005}, "isotropic_a_MHz": {"HSE06": -15.5, "DD-PBE0": -15.5, "r²SCAN": -16.4, "PBEsol": -16.0}, "core's_part_of_a_in_HSE06_MHz": 0.68, "axial_b_MHz": {"HSE06": -1.35, "DD-PBE0": -1.37, "r²SCAN": -1.45, "PBEsol": -1.32}, "principal_values_in_HSE06_MHz": [-18.2, -14.2, -14.2], "axis_of_b_in_HSE06": "0.92 0.35 -0.19", "quadrupole_coupling_eQVzz/h_MHz": {"HSE06": -1.4, "DD-PBE0": -1.4, "r²SCAN": -1.43, "PBEsol": -1.42}, "η_in_HSE06": 0.22}, {"nucleus": "¹⁷O", "count": 1, "place_Å": "2.20 0.26 -0.49", "from_the_nearest_atom_with_the_most_spin_Å": 3.16, "neighbours": "2 Hf at 1.93 to 1.99 Å", "spin_on_each_atom": {"HSE06": 0.037, "DD-PBE0": 0.037, "r²SCAN": 0.036, "PBEsol": 0.036}, "spin_in_its_sphere_in_HSE06": {"s": 0.001, "p": 0.007}, "isotropic_a_MHz": {"HSE06": -10.3, "DD-PBE0": -10.3, "r²SCAN": -11.8, "PBEsol": -9.66}, "core's_part_of_a_in_HSE06_MHz": 0.96, "axial_b_MHz": {"HSE06": -1.46, "DD-PBE0": -1.46, "r²SCAN": -1.7, "PBEsol": -1.25}, "principal_values_in_HSE06_MHz": [-13.3, -8.95, -8.8], "axis_of_b_in_HSE06": "0.98 -0.20 -0.04", "quadrupole_coupling_eQVzz/h_MHz": {"HSE06": -0.95, "DD-PBE0": -0.94, "r²SCAN": -0.92, "PBEsol": -0.88}, "η_in_HSE06": 0.68}, {"nucleus": "¹⁷O", "count": 1, "place_Å": "-1.65 0.86 -2.86", "from_the_nearest_atom_with_the_most_spin_Å": 2.11, "neighbours": "3 Hf at 2.05 to 2.16 Å", "spin_on_each_atom": {"HSE06": 0.037, "DD-PBE0": 0.037, "r²SCAN": 0.036, "PBEsol": 0.035}, "spin_in_its_sphere_in_HSE06": {"s": 0.001, "p": 0.003}, "isotropic_a_MHz": {"HSE06": -9.12, "DD-PBE0": -9.23, "r²SCAN": -10.3, "PBEsol": -8.96}, "core's_part_of_a_in_HSE06_MHz": 0.49, "axial_b_MHz": {"HSE06": -1.46, "DD-PBE0": -1.47, "r²SCAN": -1.7, "PBEsol": -1.25}, "principal_values_in_HSE06_MHz": [-12.0, -7.86, -7.46], "axis_of_b_in_HSE06": "0.16 -0.38 0.91", "quadrupole_coupling_eQVzz/h_MHz": {"HSE06": 2.32, "DD-PBE0": 2.28, "r²SCAN": 2.19, "PBEsol": 2.07}, "η_in_HSE06": 0.72}], "agreement_between_methods": {"about": "Each is against HSE06. The overlap is 1 − Σ|s − s′|/Σ(|s| + |s′|) over all atoms, and is 1 where their spins are the same. The counts and the mean are over the shells above that have a principal value of 5 MHz or more in HSE06, and the mean is of the changes' sizes, in the principal value whose axis lies nearest to that of HSE06's largest. DD-PBE0 has nearly HSE06's share of exact exchange in this host, so their agreement is little test.", "DD-PBE0": {"overlap_of_the_atoms'_spins": 1.0, "shells_with_the_same_sign_of_a": "8 of 8", "same_strongest_shell": true, "mean_change_in_the_largest_principal_value_percent": 1}, "r²SCAN": {"overlap_of_the_atoms'_spins": 0.99, "shells_with_the_same_sign_of_a": "8 of 8", "same_strongest_shell": true, "mean_change_in_the_largest_principal_value_percent": 7}, "PBEsol": {"overlap_of_the_atoms'_spins": 0.95, "shells_with_the_same_sign_of_a": "8 of 8", "same_strongest_shell": true, "mean_change_in_the_largest_principal_value_percent": 6}}, "host_crystal": {"space_group": "Pca2_1", "primitive_cell_Å": ["0.0000 5.0301 0.0000", "0.0000 0.0000 5.0588", "5.2461 0.0000 0.0000"], "supercell_matrix": [[-2, 1, -1], [1, -2, -1], [-1, -2, 1]], "nearest_image_Å": 12.4}, "run_times": ["a rough start in PBEsol or PBEsol+U, an HSE06 relaxation, and the couplings in HSE06 and then in the three other methods, in VASP (142 atoms): 7,460 s on 16 vCPUs (AMD EPYC)."]}